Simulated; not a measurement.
{"step": "Sc(Me-amd)(Cp)* → Sc(Me-amd)* + (Cp)*", "abbreviations": {"Me-amd": "N,N'-dimethylacetamidinate, C4H9N2", "Cp": "cyclopentadienyl, C5H5"}, "face": "ScSi(010)", "about": "Part of a network of reactions for the thermal atomic layer deposition of ScSi on itself. The slab was cut from the crystal at rev-vdW-DF2's lattice (a = 3.975, b = 9.870, c = 3.658 Å), and is 7.6 Å thick, with its lowest 50% of atoms held and Sc and Si outermost. In rev-vdW-DF2 it had the lowest surface energy of 26 endings of 9 low-index faces that aren't polar, each in its smallest cell, at chemical potentials midway between those of the film's equilibria with its two neighbouring solids. In rev-vdW-DF2's tests of this slab with Cl, CO and an adatom, a finer k-mesh than the energies' moved an energy of adsorption by up to 0.01 eV (0.6%), a wider cell (where the site was the same) by 0.007 eV (0.3%), and more held layers by 0.02 eV (1.1%), where the percentages are of those energies' mean size. Its low work function can bring the program's warning of density in the vacuum, but 7.5 Å more vacuum moved the energies of HN(CH₃)₂, CH₃ and Br by at most 0.001 eV (0.1% of their binding).", "method": "Plane-wave PAW DFT in our DFT code. rev-vdW-DF2 made the structures and vibrations, from starts that learned potentials proposed, and r²SCAN+rVV10, optB88-vdW and RPBE are single points on those structures. optB88-vdW is close kin to rev-vdW-DF2, so their agreement shows little, and RPBE has no dispersion, so it binds large fragments too weakly. A star marks what is adsorbed. Each fragment is alone in its cell on a clean face, where a film that grows is crowded and rough. Energies are electronic, with no zero-point energy unless they say so. The slab is Sc44Si44, with its lowest 44 atoms held, in a cell of 1.60 nm² by 25 Å, with a dipole correction. Its k-mesh is 2×2 shifted for structures and 2×2 shifted for energies, which are extrapolated from a Gaussian smearing of 0.2 eV. Each energy had a search for lower electronic states. rev-vdW-DF2's also tested for a magnet, and the other methods have spin only where it found one. Wavenumbers are with the slab held still, so by the reduced mass the stretch of a bond to one of its atoms is too low, by up to about half where that atom is much the lighter. Reactants and products are each at their lowest found, and apart, from runs that aren't among those timed here. Atoms count as bonded within 1.22 times the sum of their covalent radii plus 0.1 Å, and hollows of different stacking aren't told apart.", "search": "The learned potential PET-MAD began 32 scans, and refined the lowest, which it also tried at 24 other places. Another learned potential climbed from 32 copies of the lowest tops. DFT tried 4 of the lowest paths, and a lower one may exist. Moves between sites and conformers are taken to be faster than the step. One calculator jumped between all these structures, which is the likely cause of any warning on its trajectory's energy.", "known_errors": ["Against 15 barriers of small molecules on Ru, Rh, Ir and NiAl, derived from measurements (three are those of functionals that match molecular beams, one of them RPBE), the mean absolute error was 0.41 eV (46% of the mean size) in rev-vdW-DF2, 0.50 (55%) in r²SCAN+rVV10, 0.35 (39%) in optB88-vdW and 0.16 (18%) in RPBE. On average rev-vdW-DF2 put the 7 from the gas 0.56 eV (77%) too low, the 5 splittings on the surface 0.29 eV (31%) too low and the 3 recombinations 0.28 eV (22%) too high. In rev-vdW-DF2, 29 differences between them of over 0.2 eV (0.87 on average) were 58% off, and 86% had the right sign. So rev-vdW-DF2 missed our pass mark (0.2 eV and 25%, with differences under 50% off and 85% right in sign). RPBE met it. Trends between faces are barely tested. No measured case had a halogen, a precursor or a large ligand, or was on Mo or a silicide.", "In all 26 whole reactions that were checked against tabulated enthalpies (of metal halides, carbonyls and RuO₄), all four methods put the way from the gaseous precursor to the film too far uphill, by a mean 1.6 to 1.9 eV a molecule (47% to 57% of the mean size). Their spread doesn't show this error, and how it's shared among the steps is unknown.", "A random 162 steps were searched again on PET-MAD alone, about three times as hard and from another seed. In rev-vdW-DF2 its top was over 0.1 eV lower (about 14% of a typical barrier) in 24, and that much higher in 11. Only 10 of the lower ones were converged saddles that lead to the products, and those were at most 0.5 eV lower.", "As a test of the program alone, VASP made r²SCAN+rVV10 single points on the same structures for 1099 steps of smaller fragments without spin. Its barriers differed from our DFT code's by a mean 0.004 eV (0.6% of their mean size), and by at most 0.03."], "outcome": "The top is a saddle that was converged on DFT's forces, with a negative curvature along its mode. DFT relaxations from its two sides gave the structures before and after it. Those could stop at 0.05 eV/Å, so either may be a shelf and no true minimum.", "top_above_the_reactants_eV": {"rev-vdW-DF2": 1.71, "r²SCAN+rVV10": 1.7, "optB88-vdW": 1.64, "RPBE": 1.59, "range": "0.12 eV, 7% of their mean size (0.07 eV without RPBE)"}, "reaction_energy_eV": {"rev-vdW-DF2": 1.22, "r²SCAN+rVV10": 1.19, "optB88-vdW": 1.2, "RPBE": 1.04, "range": "0.18 eV, 15% of their mean size (0.03 eV without RPBE)", "signs": "agree"}, "rates": {"about": "By transition-state theory, at kT/h over the highest in free energy of the top and the two sides, with no tunnelling, diffusion or count of equivalent paths. Where two fragments meet, a constant is per site, and is to be multiplied by both coverages. The adsorbate's atoms vibrate harmonically on a rigid slab, with imaginary modes and those under 50 cm⁻¹ raised to that, which understates the entropy of what is loosely bound.", "°C": [200, 300, 400], "forward": {"rev-vdW-DF2_zero_point_change_to_the_top_eV": -0.07, "rev-vdW-DF2_prefactor_over_the_top_at_300_°C_per_s": "6.8e+12", "log10_rate_constant_per_s": {"rev-vdW-DF2": [-4.7, -1.6, 0.6], "r²SCAN+rVV10": [-4.5, -1.5, 0.7], "optB88-vdW": [-3.9, -0.9, 1.2], "RPBE": [-3.4, -0.5, 1.5], "range": [1.3, 1.1, 0.9], "range_without_RPBE": [0.8, 0.7, 0.6]}}, "backward": {"rev-vdW-DF2_zero_point_change_to_the_top_eV": -0.06, "rev-vdW-DF2_prefactor_over_the_top_at_300_°C_per_s": "4.1e+12", "log10_rate_constant_per_s": {"rev-vdW-DF2": [7.9, 8.8, 9.4], "r²SCAN+rVV10": [7.8, 8.6, 9.3], "optB88-vdW": [8.5, 9.2, 9.8], "RPBE": [7.3, 8.3, 8.9], "range": [1.2, 0.9, 0.9], "range_without_RPBE": [0.7, 0.6, 0.5]}}}, "in_rev-vdW-DF2": {"apart": {"Sc(Me-amd)(Cp)*": "Sc to 4 Sc and 1 Si; N to 1 Sc (×2)", "Sc(Me-amd)*": "Sc to 4 Sc and 1 Si; N to 1 Sc (×2)", "(Cp)*": "C to 1 Sc (×5)"}, "along_the_path": {"before": {"eV_against_the_top_on_the_structures_mesh": -0.61, "parting_Sc1–C21_Å": 2.39, "bonded": "Sc to 4 Sc and 1 Si; N to 1 Sc (×2); C to 1 Sc (×6)"}, "top": {"eV_against_the_top_on_the_structures_mesh": 0.0, "parting_Sc1–C21_Å": 3.18, "bonded": "Sc to 4 Sc and 1 Si; N to 1 Sc (×2); C to 1 Sc (×2)"}, "after": {"eV_against_the_top_on_the_structures_mesh": -0.27, "parting_Sc1–C21_Å": 4.44, "bonded": "Sc to 4 Sc and 1 Si; N to 1 Sc (×2); C to 1 Sc (×3)"}}, "at_the_top": {"bonds_to_the_slab_Å": {"Sc1–Si(s)": [2.61], "Sc1–Sc(s)": [3.3, 3.3, 3.36, 3.39], "N6–Sc(s)": [2.14], "N12–Sc(s)": [2.13], "C19–Sc(s)": [2.74], "C21–Sc(s)": [2.54]}, "own_bonds_Å": {"Sc1–N6": 2.24, "C2–N6": 1.47, "Sc1–C7": 2.19, "N6–C7": 1.42, "C7–C8": 1.5, "Sc1–N12": 2.25, "C7–N12": 1.42, "N12–C13": 1.46, "C17–C19": 1.41, "C19–C21": 1.45, "C21–C23": 1.44, "C17–C25": 1.42, "C23–C25": 1.4}, "bader_charge_e": -1.1, "bader_charges_e": {"Sc1": 1.2, "C2": 0.3, "N6": -1.22, "C7": 0.44, "C8": 0.04, "N12": -1.22, "C13": 0.3, "C17": -0.13, "C19": -0.19, "C21": -0.27, "C23": -0.1, "C25": -0.07}, "work_function_eV": {"clean": 2.94, "with_it": 3.12}, "d_band_centre_of_the_bonded_atoms_when_clean_eV": 1.38, "moment_of_the_cell_μB": 0.93, "largest_move_of_a_slab_atom_Å": 0.21, "wavenumbers_cm-1": "69i 50 67 72 82 86 106 125 129 142 162 167 182 188 199 209 264 281 303 329 356 361 446 479 566 571 581 613 685 697 725 763 815 832 841 911 957 987 988 1008 1045 1049 1066 1076 1078 1100 1116 1140 1219 1220 1275 1299 1350 1353 1391 1392 1401 1402 1405 1430 1432 1433 1447 1455 2809 2819 2823 2868 2880 2931 2936 2937 3004 3040 3057 3077 3090 3113", "structure_Å": "Sc1 0.00 0.00 2.11; C2 3.01 -0.04 3.01; H3 3.77 -0.66 3.52; H4 3.53 0.66 2.33; H5 2.50 0.58 3.78; N6 2.06 -0.86 2.24; C7 1.16 -1.62 3.03; C8 1.65 -2.30 4.28; H9 0.82 -2.66 4.90; H10 2.24 -1.62 4.91; H11 2.29 -3.17 4.02; N12 0.18 -2.24 2.22; C13 -0.86 -2.96 2.96; H14 -0.49 -3.90 3.41; H15 -1.68 -3.22 2.27; H16 -1.32 -2.35 3.77; C17 -5.43 -0.29 2.72; H18 -6.42 -0.75 2.74; C19 -4.21 -0.94 2.47; H20 -4.05 -2.03 2.43; C21 -3.14 0.03 2.60; H22 -2.19 -0.29 3.05; C23 -3.77 1.27 2.95; H24 -3.24 2.20 3.17; C25 -5.15 1.08 2.99; H26 -5.90 1.85 3.19; Si(s) -0.01 0.02 -0.50; Sc(s) -0.23 -2.66 0.17; Sc(s) 0.34 2.68 0.06; Sc(s) -2.68 0.52 0.15; Sc(s) 2.64 -0.56 0.20; Sc(s) -5.50 -1.54 0.13"}}, "notes": ["Whatever has over nine atoms other than H is in a wider cell than the rest. Each energy is taken against its own cell's clean slab."], "run_times": ["a search for a fragment's poses with the learned potential PET-MAD (114 atoms): 752 s on 16 vCPUs (AMD EPYC).", "a search for a step's saddles with the learned potential PET-MAD (114 atoms): 3,398 s on 16 vCPUs (Intel Xeon).", "rev-vdW-DF2 search for a saddle and its ends in our DFT code, with the learned potential PET-MAD choosing the steps, 2 runs (114 atoms): 2,311 to 3,275 s each on 16 vCPUs (AMD EPYC).", "rev-vdW-DF2 relaxation of a slab in our DFT code (88 atoms): 95 s on 16 vCPUs (Intel Xeon).", "rev-vdW-DF2 single point on a slab in our DFT code, with a search for lower electronic states, 3 runs (88 to 114 atoms): 84 to 326 s each on 16 vCPUs (AMD EPYC, Intel Xeon).", "r²SCAN+rVV10 single point on a slab in our DFT code, with a search for lower electronic states, 2 runs (88 to 114 atoms): 126 to 412 s each on 16 vCPUs (AMD EPYC).", "optB88-vdW single point on a slab in our DFT code, with a search for lower electronic states, 2 runs (88 to 114 atoms): 48 to 335 s each on 16 vCPUs (Intel Xeon).", "RPBE single point on a slab in our DFT code, with a search for lower electronic states, 2 runs (88 to 114 atoms): 42 to 203 s each on 16 vCPUs (AMD EPYC).", "searches for saddles and their ends with a learned potential, and not DFT (114 atoms): 32 s on one shared H100.", "rev-vdW-DF2 force constants of an adsorbate by finite differences in our DFT code, 5 runs (114 atoms): 1,436 to 4,169 s each on 16 vCPUs (AMD EPYC, Intel Xeon)."]}